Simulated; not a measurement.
{"material": "amorphous La₃₉Hf₃₂Al₂₉ oxide", "nominal_atomic_percent": {"Al": 10.9, "Hf": 12.03, "La": 14.66, "O": 62.41}, "how_its_cells_were_made": "The learned potential PET-MAD-S 1.6 cooled 6 melts of about 102 atoms (starting temperature 4300 to 4500 K) at 95 to 99 K/ps, with its pressure corrected to DFT's, to 45% of their starting temperature, and then to 300 K in a few ps. VASP, in r²SCAN+rVV10 without spin, then relaxed each glass's atoms and volume at 0 K. Springs kept the hot anions from pairing. So fast a quench leaves more disorder than a real glass has, and the composition may really crystallise or unmix.", "cell": "Number 2 of 6. One cell's values scatter about the glass's.", "atoms_in_the_cell": {"Al": 11, "Hf": 12, "La": 15, "O": 63}, "structure": {"method": "A learned potential's quench, last relaxed in r²SCAN+rVV10 by our DFT code.", "cubic_cell_side_angstrom": 11.171, "positions_angstrom": {"Al": [[9.41, 3.71, 10.76], [4.63, 5.43, 2.02], [3.24, 6.71, 0.03], [2.52, 1.19, 1.86], [11.12, 10.8, 3.39], [7.55, 7.57, 3.64], [5.89, 2.92, 6.39], [7.36, 4.49, 8.79], [8.15, 9.27, 7.79], [10.11, 8.16, 2.41], [5.87, 9.6, 5.29]], "Hf": [[7.34, 5.75, 0.55], [5.82, 8.31, 9.84], [0.53, 2.85, 4.51], [9.02, 1.89, 1.89], [1.41, 4.26, 0.06], [11.06, 0.36, 6.78], [0.42, 1.32, 10.42], [1.1, 9.35, 0.66], [3.25, 7.81, 5.53], [4.21, 0.06, 10.68], [3.66, 4.35, 5.17], [2.52, 9.53, 8.55]], "La": [[10.45, 7.1, 9.68], [6.54, 6.31, 6.43], [8.33, 0.41, 5.01], [4.84, 3.46, 10.5], [4.49, 8.88, 2.25], [2.77, 2.01, 7.84], [3.14, 0.13, 4.9], [5.76, 1.92, 2.66], [8.21, 9.95, 0.59], [1.5, 6.14, 2.9], [2.49, 5.81, 8.17], [10.57, 7.11, 5.92], [8.97, 4.69, 3.56], [10.29, 3.78, 7.54], [7.41, 1.06, 8.7]], "O": [[5.78, 10.93, 4.13], [5.94, 3.74, 7.97], [7.87, 2.35, 3.54], [5.82, 4.19, 5.16], [10.39, 8.2, 0.67], [3.23, 5.03, 0.93], [8.49, 8.78, 2.78], [0.33, 9.27, 2.63], [1.22, 0.8, 3.17], [1.45, 1.58, 5.82], [6.35, 5.23, 10.04], [4.11, 7.14, 9.72], [3.61, 1.55, 3.22], [7.35, 9.67, 6.21], [10.71, 4.51, 5.24], [8.29, 6.74, 5.01], [7.06, 1.66, 6.52], [6.74, 7.89, 8.15], [3.0, 9.04, 3.94], [2.73, 10.64, 1.16], [2.48, 7.85, 1.17], [1.56, 2.2, 0.68], [5.8, 4.24, 1.49], [10.45, 2.85, 3.0], [2.36, 0.3, 9.75], [4.38, 9.46, 6.19], [1.66, 6.12, 10.38], [7.37, 7.72, 11.1], [4.19, 1.64, 0.77], [8.96, 5.46, 10.44], [0.26, 1.61, 8.42], [0.12, 5.88, 7.83], [9.58, 8.23, 7.81], [11.03, 10.8, 0.01], [9.79, 1.92, 11.17], [8.3, 5.13, 7.47], [4.13, 6.11, 6.26], [9.58, 0.14, 2.69], [5.97, 8.11, 4.27], [4.96, 6.87, 1.04], [8.36, 3.14, 9.35], [5.53, 9.83, 0.32], [4.4, 9.75, 9.17], [7.35, 0.91, 1.12], [8.51, 3.91, 1.17], [0.27, 4.91, 1.44], [1.59, 6.81, 5.11], [5.1, 1.33, 9.39], [10.12, 1.94, 5.86], [3.97, 5.82, 3.58], [10.42, 6.77, 3.38], [7.45, 6.26, 2.5], [1.77, 10.73, 7.18], [2.11, 3.93, 3.92], [7.53, 9.97, 9.4], [11.07, 3.72, 10.01], [10.72, 10.44, 5.07], [2.29, 8.03, 7.28], [2.77, 3.66, 9.54], [9.2, 10.98, 7.5], [4.26, 2.33, 5.98], [1.28, 8.8, 9.88], [2.37, 4.05, 6.69]]}}, "density": {"method": "The volume that VASP's r²SCAN+rVV10 gave after the learned potential's quench.", "known_error": "It was 4% from the measured density (root mean square) in 45 oxide glasses and dense films.", "g_per_cm3": 6.59}, "thermal_conductivity": {"method": "Calculated by the harmonic theory of Allen and Feldman, in r²SCAN+rVV10 without spin, by our plane-wave PAW DFT code. That relaxed the cell's atoms again at its volume, to 0.003 eV/Å, and found its force constants by perturbation theory, at 500 eV and Γ. They were interpolated to 4×4×4 wavevectors, with the long-ranged forces of the Born charges. A mode's diffusivity sums its couplings to the others by the heat flux, and we gave that sum's delta function a Gaussian's standard deviation of 1.1 meV, which is four spacings of the lower half of the modes. The modes have Bose–Einstein statistics, and the structure is frozen at every temperature. Anharmonicity, the long free paths of sound waves, any electrons' heat and a film's interfaces are left out.", "known_error": "It usually reads low, and it failed its check on films. For about 55 bulk oxide glasses at room temperature, it gave a median 0.8 of the measured value, and 0.65 to 1.1 for eight in ten. About a quarter of those were measured as diffusivities, which we multiplied by our own heat capacities. For 19 oxide and nitride films the median was 0.8 too, but that range was 0.5 to 1.6, and it predicted the changes between one laboratory's films no better than assuming none. In–Zn and In–Ga–Zn oxides read 0.45 to 0.75, and no oxide of Hf or Zr could be checked. Other temperatures are nearly unchecked, and the cold values can be much lower still, as Si₃N₄'s was at 100 K.", "at_300_k_w_per_m_k": 0.754, "along_x_y_and_z_at_300_k_w_per_m_k": [0.744, 0.724, 0.794], "by_temperature_w_per_m_k": {"100 K": 0.384, "150 K": 0.524, "200 K": 0.628, "250 K": 0.702, "300 K": 0.754, "400 K": 0.819, "500 K": 0.855, "600 K": 0.876}}, "dielectric_response": {"method": "Perturbation theory in r²SCAN+rVV10 by our DFT code, on a shifted 2×2×2 mesh, with the ions' part from the harmonic modes at Γ. One soft mode can dominate that part in a cell.", "known_error": "These weren't themselves checked against measurements. In 356 oxide cells both constants were a median 2% above those of a method in VASP, whose static constant erred by about 25% against measured oxides. That one was 1.6 to 1.8 times too high for five of nine films with much La or Zr, and only 0.4 to 0.6 of the four highest measured constants, those of Nb₂O₅, SrTa₂O₆, LaLuO₃ and a bismuth borate.", "electronic_dielectric_constant": 3.88, "static_dielectric_constant": 20.2, "mean_born_charges_e": {"Al": 2.76, "Hf": 4.75, "La": 4.11, "O": -2.36}}, "run_times": ["r²SCAN+rVV10 relaxation, perturbation theory with a field and Allen–Feldman sums in our DFT code (101 atoms): 689 s on 16 vCPUs (AMD EPYC)."]}